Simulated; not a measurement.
{"formula": "Al2O3", "space_group": "R-3c", "property": "a first look at the mean thermal expansion and, from orthorhombic up, each axis's", "method": {"name": "quasi-harmonic phonons in a learned potential, starting from the crystal as relaxed in r²SCAN", "program": "the learned potential PET-OMAD", "settings": {"potential": "PET-OMAD"}, "run_in": "PET-OMAD", "by_quantity": ["bulk modulus: PET-OMAD, Reuss's bound at 300 K, on a structure that the potential relaxed and DFT didn't", "Grüneisen parameter: PET-OMAD, quasi-harmonic to first order, on a structure that the potential relaxed and DFT didn't, at 300 K", "heat capacity: PET-OMAD, quasi-harmonic to first order, at constant pressure, on a structure that the potential relaxed and DFT didn't, at 300 K", "linear thermal expansion: PET-OMAD, quasi-harmonic to first order, on a structure that the potential relaxed and DFT didn't, at 300 K; a mean over directions", "mean linear thermal expansion: PET-OMAD, quasi-harmonic to first order, on a structure that the potential relaxed and DFT didn't; a mean over directions"], "in_general": "The potential, not DFT, relaxes the crystal, whose phonons are calculated with it pulled and pushed. Grüneisen's relation gives the expansion, at the volume of 0 K. A potential's phonons can change erratically with strain. Which axis expands most is often wrong. The potential gives the forces and stresses. Our own scripts relax the crystal and take its compliance and force constants by finite differences, phonopy interpolates those, and the scripts sum over the modes.", "caveats": ["In our test PET-OMAD ranked the axes rightly for only 11 of 22 crystals. It leaves out electrons, spins, defects, melting and other changes of phase, and any anharmonicity beyond the modes' shift with strain.", "This first-order formula was chosen here over the full quasi-harmonic one because it matched measured expansions better, and this crystal may have been among those compared."]}, "caution": "Some of these results are doubtful; see the notes after them.", "values": {"mean_linear_thermal_expansion_at_300_K_by_a_learned_potential_in_10⁻⁶/K": 6.2, "mean_linear_thermal_expansion_from_300_to_1000_K_by_a_learned_potential_in_10⁻⁶/K": 8.5, "mean_Grüneisen_parameter_at_300_K_by_a_learned_potential": 1.36, "thermal_pressure_coefficient_at_300_K_by_a_learned_potential_in_MPa/K": 4.28, "Reuss_bulk_modulus_at_300_K_by_a_learned_potential_in_GPa": "226.1 (and 236.6 at 0 K without vibrations)", "heat_capacity_at_constant_pressure_at_300_K_by_a_learned_potential_in_J/(K·mol_of_atoms)": 16.6, "thermal_expansion_along_a_at_300_K_by_a_learned_potential_in_10⁻⁶/K": 5.0, "thermal_expansion_along_b_at_300_K_by_a_learned_potential_in_10⁻⁶/K": 5.0, "thermal_expansion_along_c_at_300_K_by_a_learned_potential_in_10⁻⁶/K": 8.7}, "structure": {"cell": {"a": 4.759, "c": 12.995}, "sites": [["Al", "12c", 0, 0, 0.1481], ["O", "18e", 0.3064, 0, 0.25]], "relaxed_in": "r²SCAN", "starting_structure": "a measured one from the Crystallography Open Database"}, "notes_on_the_results": {"notes": ["Thermal expansion, quasi-harmonic to first order, in the learned potential PET-OMAD, which learned PBEsol. The potential itself relaxed the crystal, to 8.57 Å³ per atom, and every value here is for that structure, which DFT didn't relax. The phonons are on a dense mesh, with the crystal pulled and pushed a little. The axes are those of its cell in R-3c, with a = 4.78 and c = 13.02 Å. The values along them are very unsure: the length of our pulls alone can part two equivalent directions by 10 × 10⁻⁶/K, as it did when hcp Zr was treated as orthorhombic. In our test PET-OMAD ranked the axes rightly for only 11 of 22 crystals. It leaves out electrons, spins, defects, melting and other changes of phase, and any anharmonicity beyond the modes' shift with strain.", "At 300 K the mean linear coefficient is 6.2 × 10⁻⁶/K: 5.0 across c and 8.7 along c. The mean coefficient is 1.0 at 100 K, 4.1 at 200 K, 7.5 at 400 K, 8.2 at 500 K, 8.9 at 700 K, 9.3 at 1000 K and 9.4 at 1300 K, and averages 8.5 from 300 to 1000 K. The modes and the stiffness are kept as at 0 K, so a real crystal's coefficient usually rises further when hot.", "At 300 K the coefficient is the mean Grüneisen parameter, 1.36, times the heat capacity, 3.15 J/(K cm³), over three times the bulk modulus, 228.2 GPa by Reuss's bound, all at the volume that zero-point motion gives at 0 K. The first two multiply to the thermal pressure coefficient, by which the pressure rises at fixed volume: 4.28 MPa/K.", "The lowest third of the modes, at 299 cm⁻¹ on average and with 56% of their kinetic energy on Al, have a Grüneisen parameter of 1.17, and add 2.3 × 10⁻⁶/K to the mean coefficient. For the middle third (466 cm⁻¹, 60% on O) those are 1.46 and 2.3, and for the highest (657 cm⁻¹, 76% on O) 1.54 and 1.7.", "If the cell were held, the thermal pressure would grow by 3.93 across c and 4.88 along c, in MPa/K. The compliances that turn that into strain, at the volume of 0 K, are S₁₁ + S₁₂ = 1.90, S₁₃ = −0.50 and S₃₃ = 2.58 per TPa.", "Zero-point motion changes the static crystal's volume by +1.01%, and warming to 300 K by a further +0.24%. That takes the bulk modulus from the static crystal's 236.6 GPa to 226.1. The heat capacity at 300 K is 16.4 J/(K·mol of atoms) at constant volume, and 16.6 at constant pressure."], "on_the_method": {"caveats": ["The phonons are on a dense mesh, with the crystal pulled and pushed a little. The axes are those of its cell in R-3c, with a = 4.78 and c = 13.02 Å. The values along them are very unsure: the length of our pulls alone can part two equivalent directions by 10 × 10⁻⁶/K, as it did when hcp Zr was treated as orthorhombic."]}}, "run_times": {"this_calculation": ["The learned potential PET-OMAD, relaxation (10 atoms): 11 s on 4 vCPUs (AMD EPYC).", "The learned potential PET-OMAD, relaxation, and quasi-harmonic phonons in supercells (10-atom unit cell): 68 s on 4 vCPUs (AMD EPYC).", "Together these used 5.3 vCPU-minutes."]}}